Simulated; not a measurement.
{"material": "amorphous SiO₂/largely crystalline HfO₂ with an oxide layer of 75% Ca and 25% P", "family": "dipole layers between amorphous silica and largely crystalline hafnia", "design": {"dopant": "P", "codopant": "Ca", "share": 75}, "added_cations_1e14_per_cm2": {"Ca": 5.44, "P": 1.81}, "method": "Learned potentials made this structure. NEP89 quenched the two films, and PET-MAD relaxed them, and then, with every mass set to 25 u, melted the middle of the stack at 5000 K, held it at 3200 K for 4.5 ps, cooled it to 1400 K in 9 ps and then to 100 K, and relaxed it. r²SCAN at 500 eV (PAW, Γ point, dipole correction) then relaxed it for up to 12 steps, towards 0.12 eV/Å. Atoms tagged 0 stayed where the potentials put them, and those tagged 2 moved as one body. The undoped stacks' and crystalline oxides' values were calculated beforehand in the DFT code, with the same PAW files. A threshold shift is the vacuum step of a blank, which is the same stack with a layer of HfO₂, less this stack's. In trials with P alone, no chain of bonds joined the silica to the hafnia in 3 of 16 cells. The shift of such a cell is that of two separate faces with the oxide between them, and not of a bonded gate stack.", "check_against_measurements": "This method missed its check: for six elements, differences between mean shifts were 0.32 V off, where 0.25 was allowed and predicting no change gives 0.44. That supports a large change's direction, and not its size. The other quantities are unchecked. No measured shift was compared for Ca. No measured shift was compared for P.", "limits": "There is no silicon channel, gate metal or fixed charge, and the layer was put at the interface by hand. The potentials have no explicit long-range electrostatics. PET-MAD's energies favour large dipoles more than r²SCAN's do, so it probably exaggerates differences between layers. The slab's free faces can set its gap. The melt's height is fixed by an assumed volume for each oxide, which the added thickness mostly repeats.", "note": "This is one small glass. Its step scatters from glass to glass by 0.6 to 1.2 V, depending on the layer, so only the mean of many is a prediction. A state's shares are as the DFT code divides it among the atoms, and another division would give other shares.", "zero_of_the_shifts": "The blank only adds HfO₂ to HfO₂, which should shift nothing, yet its vacuum step lies 0.26 ± 0.05 V from that of the stack with no layer, for an unknown cause. So the zero of these shifts is unsure by about that much, and those from the blank were mostly more negative than the measured ones.", "threshold_shift_of_all_cells_V": {"mean": -0.69, "standard_error": 0.088, "cells": 128, "mean_from_the_stack_with_no_layer": -0.425}, "r2SCAN": {"vacuum_step_hafnia_less_silica_eV": -0.209, "slab_gap_eV": 4.252, "highest_filled_state_shares": {"Si": 0.0, "O": 0.94, "Hf": 0.03, "Ca": 0.02, "P": 0.0}, "lowest_empty_state_shares": {"Si": 0.2, "O": 0.67, "Hf": 0.09, "Ca": 0.04, "P": 0.0}, "threshold_shift_V": -1.874, "largest_force_left_eV_per_angstrom": 0.08, "dopants": {"Ca": {"effective_coordination_number": 4.44, "oxygen_bond_angstrom": 2.317, "share_of_its_oxygens_on_Si": 0.57, "share_of_its_oxygens_on_Hf": 0.39}, "P": {"effective_coordination_number": 3.91, "oxygen_bond_angstrom": 1.536, "share_of_its_oxygens_on_Si": 0.25, "share_of_its_oxygens_on_Hf": 0.38}}, "Si_O_Si_bridges": 43, "oxygens_on_one_Si": 10, "O_O_bonds": 0}, "structure_from_the_learned_potentials": {"cell_angstrom": [10.5, 10.5, 29.0], "elements": "Si Si Si O O Si O Si O O O O O Si O Si O Si O O O Si O O Si O O O O O Si Si Si O Si Si O Si O O O O Si O Si O O O O O Si Si O O O Si Si O O O Si O O Si O O O O O O O O Hf O O O Hf O O O O O O O O O O O Hf Hf O O O O Hf O Hf Hf Hf Hf Hf O O O O Hf O Hf O Hf Hf O O O O Hf O O Hf O Hf Hf Hf O O Hf Hf O Hf Hf O O O O Hf O O O O O O O O O Ca Ca O O Ca O O Ca P O O Ca Ca O O P O O O", "tags": "1000001001111010101000100000111111001100000110100011111111101111011010001222122122122221111112211121212112121222112111222112211122122121112212211111111111111111111", "positions_angstrom": [[3.759, 6.18, 13.554], [4.351, 6.326, 8.833], [2.448, 8.462, 7.984], [2.838, 4.144, 6.144], [7.627, 9.33, 5.286], [5.653, 1.527, 7.733], [5.191, 0.711, 9.077], [7.677, 0.293, 5.981], [6.146, 0.677, 6.414], [10.445, 3.721, 13.422], [8.817, 6.384, 12.52], [3.856, 6.352, 10.35], [7.666, 8.572, 11.779], [7.079, 5.138, 6.086], [7.361, 0.602, 11.885], [1.261, 4.443, 6.394], [2.678, 4.029, 10.14], [0.442, 7.311, 6.335], [4.426, 9.233, 10.827], [1.574, 8.473, 6.601], [0.241, 3.421, 5.593], [9.214, 2.897, 5.909], [5.299, 5.751, 13.83], [8.537, 1.519, 5.25], [8.112, 7.9, 5.916], [5.745, 7.101, 8.675], [7.882, 7.853, 7.537], [10.353, 6.924, 7.786], [0.303, 3.405, 10.649], [8.925, 1.112, 9.742], [0.294, 7.272, 9.346], [8.534, 1.593, 11.248], [8.583, 7.337, 11.274], [0.782, 5.908, 10.054], [7.291, 6.694, 8.526], [4.309, 4.074, 6.822], [8.132, 9.889, 14.148], [7.27, 9.745, 12.802], [3.362, 9.729, 8.332], [4.557, 2.524, 7.135], [8.149, 4.062, 5.525], [8.451, 0.153, 7.398], [8.473, 1.536, 8.267], [9.776, 7.971, 10.378], [3.958, 10.331, 9.715], [7.405, 5.312, 7.678], [1.461, 8.385, 9.253], [3.285, 7.091, 7.898], [7.002, 2.208, 8.337], [9.685, 7.836, 5.482], [4.265, 9.128, 12.473], [0.364, 2.802, 12.211], [7.798, 6.482, 10.062], [3.079, 5.183, 12.502], [9.847, 1.504, 12.152], [9.121, 10.06, 15.507], [3.095, 1.205, 12.27], [7.763, 2.981, 11.21], [1.798, 2.075, 12.54], [4.376, 4.826, 8.257], [3.731, 4.876, 11.046], [5.679, 9.542, 13.151], [4.43, 1.886, 12.819], [1.155, 4.382, 9.662], [0.984, 4.418, 8.014], [3.202, 0.958, 10.614], [3.074, 10.172, 12.925], [9.368, 2.627, 7.507], [9.046, 8.577, 16.229], [7.318, 6.586, 5.352], [1.026, 5.926, 5.756], [5.529, 4.662, 5.897], [1.26, 9.914, 19.605], [3.813, 6.402, 21.928], [6.3, 1.156, 23.687], [3.813, 9.902, 21.929], [6.614, 2.918, 19.583], [6.342, 6.402, 21.73], [1.095, 6.398, 21.751], [5.192, 4.597, 19.98], [6.299, 4.654, 23.684], [3.5, 1.148, 23.748], [8.044, 2.96, 18.107], [8.74, 8.15, 23.75], [1.054, 4.649, 23.707], [6.3, 8.159, 23.68], [9.069, 2.895, 21.935], [5.275, 2.81, 18.066], [6.396, 9.963, 19.694], [4.008, 8.275, 18.325], [5.198, 8.198, 20.096], [10.479, 4.595, 20.022], [8.016, 6.384, 18.058], [6.342, 9.909, 21.726], [2.351, 6.399, 23.33], [0.027, 6.443, 18.154], [1.303, 6.345, 19.671], [9.2, 4.676, 18.214], [10.187, 1.147, 22.23], [9.233, 1.278, 18.35], [7.592, 9.9, 23.315], [2.556, 4.762, 19.684], [1.096, 9.9, 21.749], [5.16, 1.163, 20.079], [2.771, 2.97, 17.997], [2.351, 2.898, 23.33], [7.672, 4.693, 19.84], [10.184, 4.647, 22.233], [10.266, 9.929, 18.217], [7.592, 6.4, 23.317], [2.351, 9.899, 23.331], [9.069, 9.898, 21.933], [10.455, 8.144, 20.095], [10.447, 1.176, 20.104], [6.344, 2.898, 21.727], [1.396, 2.929, 19.565], [3.676, 1.044, 16.18], [0.088, 2.759, 18.004], [7.592, 2.896, 23.316], [3.5, 8.149, 23.746], [4.931, 4.652, 22.211], [4.082, 4.546, 18.223], [6.606, 6.416, 19.545], [1.097, 2.894, 21.748], [3.815, 2.901, 21.931], [9.294, 8.038, 18.221], [3.835, 1.181, 18.168], [2.488, 8.001, 19.619], [4.93, 8.153, 22.209], [4.932, 1.152, 22.21], [5.201, 9.905, 18.076], [1.056, 8.151, 23.707], [8.738, 4.646, 23.748], [9.546, 4.626, 16.279], [10.185, 8.15, 22.232], [0.07, 0.158, 15.127], [2.43, 1.152, 19.746], [2.59, 9.882, 18.002], [1.056, 1.151, 23.707], [8.742, 1.146, 23.749], [8.506, 0.734, 16.488], [9.07, 6.399, 21.938], [3.498, 4.651, 23.745], [7.697, 0.998, 19.626], [5.074, 2.237, 15.042], [2.122, 9.955, 15.686], [7.69, 8.422, 19.412], [5.034, 4.543, 16.064], [10.065, 2.704, 15.377], [6.689, 3.801, 14.35], [2.557, 6.0, 17.375], [7.2, 4.798, 12.24], [2.437, 6.856, 16.097], [3.769, 7.7, 13.017], [7.113, 6.051, 15.462], [9.358, 6.403, 14.987], [5.688, 2.177, 10.963], [3.485, 7.996, 16.255], [2.891, 5.954, 14.9], [6.102, 5.037, 15.074], [1.103, 7.45, 15.747], [5.193, 4.271, 11.15], [5.068, 6.471, 18.199]]}, "structure_after_r2SCAN": {"cell_angstrom": [10.5, 10.5, 29.0], "elements": "Si Si Si O O Si O Si O O O O O Si O Si O Si O O O Si O O Si O O O O O Si Si Si O Si Si O Si O O O O Si O Si O O O O O Si Si O O O Si Si O O O Si O O Si O O O O O O O O Hf O O O Hf O O O O O O O O O O O Hf Hf O O O O Hf O Hf Hf Hf Hf Hf O O O O Hf O Hf O Hf Hf O O O O Hf O O Hf O Hf Hf Hf O O Hf Hf O Hf Hf O O O O Hf O O O O O O O O O Ca Ca O O Ca O O Ca P O O Ca Ca O O P O O O", "tags": "1000001001111010101000100000111111001100000110100011111111101111011010001222122122122221111112211121212112121222112111222112211122122121112212211111111111111111111", "positions_angstrom": [[3.518, 6.255, 13.405], [4.351, 6.326, 8.833], [2.448, 8.462, 7.984], [2.838, 4.144, 6.144], [7.627, 9.33, 5.286], [5.653, 1.527, 7.733], [5.179, 0.717, 9.062], [7.677, 0.293, 5.981], [6.146, 0.677, 6.414], [10.294, 3.81, 13.234], [8.745, 6.535, 12.496], [3.812, 6.357, 10.331], [7.515, 8.625, 11.554], [7.079, 5.138, 6.086], [7.196, 0.633, 11.746], [1.261, 4.443, 6.394], [2.649, 4.014, 10.089], [0.442, 7.311, 6.335], [4.317, 9.248, 10.772], [1.574, 8.473, 6.601], [0.241, 3.421, 5.593], [9.214, 2.897, 5.909], [5.09, 5.976, 13.646], [8.537, 1.519, 5.25], [8.112, 7.9, 5.916], [5.745, 7.101, 8.675], [7.882, 7.853, 7.537], [10.353, 6.924, 7.786], [0.245, 3.353, 10.54], [8.919, 1.092, 9.728], [0.288, 7.271, 9.348], [8.44, 1.594, 11.2], [8.53, 7.42, 11.21], [0.734, 5.896, 10.061], [7.291, 6.694, 8.526], [4.309, 4.074, 6.822], [8.024, 9.919, 13.905], [7.1, 9.752, 12.627], [3.362, 9.729, 8.332], [4.557, 2.524, 7.135], [8.149, 4.062, 5.525], [8.451, 0.153, 7.398], [8.473, 1.536, 8.267], [9.756, 8.015, 10.337], [3.918, 10.38, 9.694], [7.405, 5.312, 7.678], [1.47, 8.367, 9.257], [3.285, 7.091, 7.898], [7.002, 2.208, 8.337], [9.685, 7.836, 5.482], [4.098, 9.152, 12.401], [0.26, 2.809, 12.119], [7.827, 6.457, 10.033], [2.932, 5.149, 12.41], [9.737, 1.511, 12.124], [8.94, 10.199, 15.273], [3.03, 1.292, 12.231], [7.706, 2.998, 11.126], [1.699, 2.115, 12.477], [4.376, 4.826, 8.257], [3.682, 4.872, 11.005], [5.542, 9.484, 13.051], [4.357, 1.974, 12.778], [1.124, 4.376, 9.646], [0.984, 4.418, 8.014], [3.184, 1.034, 10.57], [2.97, 10.256, 12.86], [9.368, 2.627, 7.507], [8.813, 8.736, 16.009], [7.318, 6.586, 5.352], [1.026, 5.926, 5.756], [5.529, 4.662, 5.897], [0.99, 10.075, 19.283], [3.525, 6.567, 21.594], [6.012, 1.321, 23.353], [3.525, 10.067, 21.595], [6.328, 3.061, 19.248], [6.054, 6.568, 21.396], [0.807, 6.563, 21.417], [4.899, 4.72, 19.643], [6.011, 4.818, 23.35], [3.212, 1.313, 23.414], [7.772, 3.114, 17.793], [8.452, 8.315, 23.416], [0.766, 4.814, 23.373], [6.012, 8.324, 23.346], [8.781, 3.06, 21.602], [5.02, 2.944, 17.685], [6.105, 10.122, 19.368], [3.723, 8.428, 18.022], [4.893, 8.374, 19.769], [10.198, 4.765, 19.686], [7.742, 6.555, 17.775], [6.054, 10.074, 21.392], [2.064, 6.564, 22.996], [-0.254, 6.618, 17.814], [1.033, 6.512, 19.332], [8.906, 4.845, 17.922], [9.899, 1.312, 21.896], [8.964, 1.439, 18.052], [7.305, 10.065, 22.981], [2.272, 4.929, 19.366], [0.808, 10.065, 21.416], [4.868, 1.33, 19.734], [2.507, 3.142, 17.688], [2.063, 3.063, 22.996], [7.369, 4.843, 19.518], [9.896, 4.812, 21.899], [9.977, 10.096, 17.935], [7.304, 6.565, 22.983], [2.063, 10.064, 22.997], [8.781, 10.063, 21.6], [10.17, 8.299, 19.774], [10.16, 1.365, 19.78], [6.056, 3.063, 21.394], [1.116, 3.099, 19.242], [3.449, 1.228, 15.884], [-0.172, 2.904, 17.666], [7.304, 3.061, 22.982], [3.212, 8.314, 23.413], [4.643, 4.817, 21.877], [3.814, 4.709, 17.917], [6.326, 6.586, 19.235], [0.809, 3.058, 21.414], [3.527, 3.066, 21.598], [9.012, 8.203, 17.982], [3.552, 1.331, 17.866], [2.197, 8.187, 19.326], [4.642, 8.318, 21.875], [4.644, 1.317, 21.876], [4.923, 10.049, 17.744], [0.768, 8.316, 23.374], [8.45, 4.811, 23.414], [9.251, 4.78, 15.998], [9.897, 8.315, 21.898], [-0.113, 0.289, 14.908], [2.137, 1.313, 19.42], [2.316, 10.034, 17.671], [0.768, 1.316, 23.373], [8.454, 1.311, 23.415], [8.262, 0.904, 16.165], [8.782, 6.564, 21.604], [3.211, 4.816, 23.411], [7.405, 1.146, 19.29], [5.037, 2.419, 15.039], [1.953, 10.13, 15.337], [7.386, 8.573, 19.142], [4.839, 4.776, 15.844], [9.884, 2.863, 15.206], [6.514, 4.034, 14.174], [2.282, 6.288, 17.163], [7.227, 4.857, 12.123], [2.19, 7.061, 15.828], [3.438, 7.763, 12.846], [6.901, 6.312, 15.236], [9.17, 6.637, 14.844], [5.605, 2.232, 10.933], [3.279, 8.161, 15.912], [2.616, 6.037, 14.725], [5.91, 5.281, 14.862], [0.885, 7.676, 15.431], [5.162, 4.322, 11.115], [4.796, 6.635, 17.903]]}, "run_times": ["melt and quench of 2 cells with the learned potential PET-MAD, 64 runs (163 atoms): 2,156 to 5,299 s each on 4 vCPUs (AMD EPYC, Intel Xeon).", "r²SCAN relaxation, 128 runs (163 atoms): 114 to 1,486 s each on 16 vCPUs (AMD EPYC, Intel Xeon).", "HSE06 single point, 4 runs (163 atoms): 415 to 686 s each on 16 vCPUs (AMD EPYC, Intel Xeon)."]}